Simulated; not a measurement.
{"formula": "C6H6CuN5", "space_group": "Pmmn", "property": "Seebeck coefficient against doping and temperature", "of": {"carriers": "electrons"}, "method": {"name": "Boltzmann equation at a constant relaxation time, on HSE06's bands with spin–orbit coupling, as our own script fitted them to its levels and r²SCAN's", "program": "The DFT code and BoltzTraP2 26.3.1", "known_error": "In our only tests with gaps over 1 eV in r²SCAN, on three oxides and TiCoSb, whose gaps reach 2.2 eV, it fell short of all 14 measured coefficients, typically by a third. Our checks add no k-points between the lines that a note describes, so a value can occasionally be off by several times what they show, above all where many bands cross near an edge, as in a supercell."}, "notes": ["Each mass is that of one parabolic band with as many electrons and the same conductivity or Seebeck coefficient.", "The values without an axis are for grains of all orientations side by side.", "While one sign of carrier conducts, the coefficient depends on how the relaxation time changes with energy, and not on its length. The second set of values has scattering in proportion to the density of states, which in doped crystals missed measurements by more, nearly always falling short, and sometimes had the wrong sign.", "Doping only moves the Fermi level in the static crystal's bands, which is crude at 10²¹ per cm³. Phonon drag and polarons are left out, and whether the crystal can be so doped or so heated isn't calculated.", "The remaining notes are on the crystal's structure and ground state.", "The gap in r²SCAN+rVV10 is typically 20 to 30% too narrow, by our tests."], "caution": "Some of these results are doubtful; see the notes after them.", "values": {"net_doping_per_cm3": [1e+18, 1e+19, 1e+20, 1e+21], "seebeck_coefficient_microvolt_per_K": {"300 K": [-638, -441, -247, -86], "600 K": [-729, -531, -334, -152], "900 K": [-778, -580, -382, -191]}, "seebeck_coefficient_with_scattering_by_density_of_states_microvolt_per_K": {"300 K": [-589, -392, -201, -59], "600 K": [-675, -477, -281, -101], "900 K": [-724, -526, -329, -140]}, "seebeck_coefficient_by_axis_microvolt_per_K": {"a": {"300 K": [-638, -440, -247, -84], "600 K": [-723, -525, -328, -143], "900 K": [-767, -568, -371, -178]}, "b": {"300 K": [-643, -446, -252, -89], "600 K": [-728, -530, -333, -145], "900 K": [-770, -572, -374, -180]}, "c": {"300 K": [-607, -409, -213, null], "600 K": [-768, -570, -379, -248], "900 K": [-862, -664, -468, -282]}}, "conductivity_over_relaxation_time_1e18_per_ohm_m_s": {"300 K": [0.012, 0.12, 1.1, 11], "600 K": [0.011, 0.11, 1.0, 9.8], "900 K": [0.0094, 0.093, 0.93, 8.7]}, "conductivity_over_relaxation_time_by_axis_1e18_per_ohm_m_s": {"a": {"300 K": [0.013, 0.13, 1.3, 12], "600 K": [0.012, 0.12, 1.2, 11], "900 K": [0.01, 0.1, 1.0, 9.2]}, "b": {"300 K": [0.019, 0.19, 1.9, 18], "600 K": [0.018, 0.18, 1.7, 16], "900 K": [0.015, 0.15, 1.5, 14]}, "c": {"300 K": [0.0026, 0.026, 0.25, 1.4], "600 K": [0.0022, 0.022, 0.22, 2.2], "900 K": [0.0027, 0.027, 0.27, 3.0]}}, "fermi_level_above_the_conduction_band_bottom_eV": {"300 K": [-0.13, -0.07, 0.0, 0.11], "600 K": [-0.31, -0.19, -0.07, 0.08], "900 K": [-0.52, -0.34, -0.16, 0.04]}, "conductivity_mass_in_electron_masses": {"300 K": [2.4, 2.4, 2.5, 2.6], "600 K": [2.7, 2.7, 2.7, 2.9], "900 K": [3.0, 3.0, 3.0, 3.2]}, "seebeck_mass_in_electron_masses": {"300 K": [3.1, 3.1, 3.1, 3.0], "600 K": [3.1, 3.1, 3.1, 3.1], "900 K": [3.0, 3.0, 3.0, 3.0]}, "highest_power_factor_over_relaxation_time_1e10_W_per_m_K2_s": {"300 K": 9.2, "600 K": 23, "900 K": 32}, "doping_at_that_power_factor_per_cm3": {"300 K": 4e+20, "600 K": 1e+21, "900 K": 1e+21}, "seebeck_coefficient_at_that_power_factor_microvolt_per_K": {"300 K": -138, "600 K": -152, "900 K": -191}, "gap_of_these_bands_eV": 4.8}, "structure": {"origin_choice": 2, "cell": {"a": 7.444, "b": 10.168, "c": 5.455}, "sites": [["Cu", "2a", 0.25, 0.25, 0.1265], ["C", "4e", 0.25, 0.0363, 0.526], ["C", "4e", 0.25, 0.5452, 0.7416], ["C", "4f", 0.5994, 0.25, 0.8174], ["N", "2b", 0.25, 0.75, 0.3016], ["N", "4e", 0.25, 0.1029, 0.3545], ["N", "4f", 0.041, 0.25, 0.913], ["H", "4e", 0.25, 0.0177, 0.9043], ["H", "8g", 0.1303, 0.6073, 0.7431]], "relaxed_in": "r²SCAN+rVV10", "starting_structure": "a measured one from the Crystallography Open Database"}, "ground_state": {"method": "r²SCAN+rVV10", "program": "dft", "energy_above_hull_meV_per_atom": 281, "magnetic_order": "none"}, "notes_on_the_results": {"notes": ["The bands are r²SCAN's, corrected by a fit to HSE06's own levels at 36 k-points. Near the edges the fit misses a point that is left out of it by about 7 meV, on average.", "The bands have a gap of 4.80 eV, against a gap of 3.47 eV in r²SCAN with spin–orbit coupling.", "Within 0.3 eV of their bottom, the conduction bands have minima at Γ (one valley), at Γ (one valley, 0.17 eV higher), at the zone-boundary point k = (0, 0, 0.5) (one valley, 0.21 eV higher) and at the zone-boundary point k = (0.5, 0, 0.5) (one valley, 0.23 eV higher). Here k is in the reciprocal axes of the conventional cell. Valleys with a barrier of under 15 meV between them count as one. Where two bands cross, the interpolation can make the crossing look like a valley.", "The sums count the calculated bands' states within 1.2 eV of the band edges, with BoltzTraP2's limit on the Fermi function's argument (fd._FD_XMAX) set to 60. For the second set, our script finds the mean squared velocity at each energy in bins of 0.005 meV, on up to eight randomly shifted k-meshes.", "BoltzTraP2 interpolated the bands from 352 k-points that symmetry leaves distinct, and misses further points near the edges by about 1 meV. The crystal's lattice planes lie up to 10.2 Å apart, so each k-point near a band edge was put on a line of 12 across the zone, at right angles to those planes. As a check, the sums were repeated with lines of half as many, and with a Fourier series that is smoother from one line to the next, each time with other random shifts. That changes the given tables of Seebeck coefficients and conductivities by 5% or less, with a coefficient's size taken as at least 86 μV/K and at most 500. Any that it changes by over 5%, or doesn't give, is null, as is an axis's coefficient wherever its conductivity is. So is any mass or power factor that rests on one, or itself changes by over 10%, or whose best doping isn't settled.", "The highest power factor is sought among the dopings of 10¹⁷ to 10²¹ per cm³ that give the coefficient the carriers' own sign, and leave the Fermi level within 0.5 eV of the gap. At 600 and 900 K it is still rising at one of those limits.", "The remaining notes are on the crystal's structure and ground state.", "Its volume ends 6% smaller than in the measured structure from which it began. The calculation leaves out thermal and zero-point expansion."]}, "run_times": {"this_property": ["r²SCAN single point (36 atoms, 24 k-points): 16 s on 4 vCPUs (AMD EPYC).", "r²SCAN single point (36 atoms, 96 k-points): 11 s on 16 vCPUs (AMD EPYC).", "r²SCAN single point with band energies (36 atoms, 24 k-points, bands at 57 k-points): 11 s on 16 vCPUs (AMD EPYC).", "r²SCAN single point with band energies (36 atoms, 24 k-points, bands at 4 k-points): 13 s on 4 vCPUs (AMD EPYC).", "r²SCAN+SOC single point with band energies, 6 runs (36 atoms, 24 k-points): from 15 s (bands at 6 k-points) to 32 s (bands at 54 k-points) on 16 vCPUs (AMD EPYC), summing to 2.5 min.", "Gaussian-process model of a hybrid's correction to the bands, 3 runs: 1 to 2 s each on 4 vCPUs (Intel Xeon), summing to 5 s.", "HSE06+SOC single point with band energies, 3 runs (36 atoms, 12 k-points, light settings): from 52 s to 1.8 min (both of those: bands at 9 k-points) on 32 vCPUs, summing to 3.9 min.", "r²SCAN+SOC single point with band energies, 3 runs (36 atoms, 24 k-points): from 37 s (bands at 76 k-points) to 3.2 min (bands at 77 k-points) on 16 vCPUs (Intel Xeon), summing to 5.5 min.", "BoltzTraP2, band interpolation and Boltzmann transport, 3 runs (36 atoms, 20 bands): from 20 s to 24 s (both of those: 352 irreducible k-points) on 4 vCPUs (AMD EPYC), summing to 67 s.", "BoltzTraP2, band interpolation and search for valleys (36 atoms, 20 bands, 129 irreducible k-points): 2 s on 4 vCPUs (AMD EPYC).", "Together these used 4.4 vCPU-hours."]}}